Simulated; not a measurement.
{"formula": "C9H10ClNO", "space_group": "P-1", "property": "band gap", "method": {"name": "HSE06, without phonons or spin–orbit coupling, but for the values that name the coupling", "program": "dft", "known_error": ""}, "notes": ["HSE06's band edges were sought on its k-mesh, at points where the ground state's bands lie at or near their edges, and where its own levels pointed to a narrower gap. So a place that symmetry doesn't fix is usually taken from those bands, and is only rough.", "Coordinates of k are in the reciprocal axes of the conventional cell."], "structure": {"cell": {"a": 6.218, "b": 6.887, "c": 10.181, "alpha": 98.28, "beta": 95.95, "gamma": 104.86}, "sites": [["C", "2i", 0.0303, 0.2663, 0.1219], ["C", "2i", 0.0326, 0.758, 0.0206], ["C", "2i", 0.0808, 0.7767, 0.6611], ["C", "2i", 0.0927, 0.2823, 0.7609], ["C", "2i", 0.1426, 0.3095, 0.4011], ["C", "2i", 0.1369, 0.796, 0.7972], ["C", "2i", 0.2636, 0.3521, 0.1829], ["C", "2i", 0.2715, 0.8466, 0.0839], ["C", "2i", 0.3083, 0.3729, 0.3253], ["H", "2i", 0.009, 0.1256, 0.7121], ["H", "2i", -0.0063, 0.3815, 0.7288], ["H", "2i", 0.1825, 0.3228, 0.5087], ["H", "2i", 0.2594, 0.3301, 0.7325], ["H", "2i", 0.2848, 0.3634, 0.9611], ["H", "2i", 0.2934, 0.8505, 0.1916], ["H", "2i", 0.3111, 0.8588, 0.8419], ["H", "2i", 0.3314, 1.0026, 0.0653], ["H", "2i", 0.3757, 0.7573, 0.0385], ["H", "2i", 0.4817, 0.436, 0.3724], ["O", "2i", 0.4232, 0.4054, 0.1145], ["N", "2i", 0.1246, 0.2998, 0.9056], ["Cl", "2i", 0.2849, 0.8693, 0.5632]], "relaxed_in": "r²SCAN+rVV10", "starting_structure": "a measured one from the Crystallography Open Database"}, "values": {"band_gap_eV": 2.79, "gap_type": "indirect", "valence_top_at": "zone-boundary point k = (0, 0.5, −0.5)", "conduction_bottom_at": "near k = (0.35, −0.38, 0.24)", "least_direct_gap_eV": 2.85, "least_direct_gap_at": "zone-boundary point k = (0, 0.5, −0.5)", "band_gap_with_spin_orbit_eV": 2.79}, "ground_state": {"method": "r²SCAN+rVV10", "program": "dft", "energy_above_hull_meV_per_atom": 232, "band_gap_eV": 2.09, "magnetic_order": "none"}, "notes_on_the_results": {"notes": ["Spin–orbit coupling doesn't change the gap in r²SCAN on this structure, and so is taken not to change HSE06's.", "The remaining notes are on the crystal's structure and ground state.", "Its volume ends 8% smaller than in the measured structure from which it began. The calculation leaves out thermal and zero-point expansion."]}, "run_times": {"this_property": ["HSE06 single point with band energies (44 atoms, 24 k-points, bands at 5 k-points): 36 s on 16 vCPUs (Intel Xeon).", "r²SCAN single point, 2 runs (44 atoms): 7 s (24 k-points) and 22 s (112 k-points) on 16 vCPUs (Intel Xeon).", "r²SCAN single point with band energies, 3 runs (44 atoms, 24 k-points): from 11 s (bands at 15 k-points) to 24 s (bands at 114 k-points) on 16 vCPUs (Intel Xeon), summing to 49 s.", "r²SCAN+SOC single point with band energies (44 atoms, 24 k-points, with a search for the band edges over many further k-points): 10 s on 16 vCPUs (AMD EPYC).", "Together these used 33 vCPU-minutes.", "Of these, the runs added for a study of the band edges with spin–orbit coupling (methods run: r²SCAN, r²SCAN+SOC) used 23 vCPU-minutes.", "A calculation may also rest on runs that weren't added for it."]}}